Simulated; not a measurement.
{"formula": "LaCoC2", "space_group": "Cc", "property": "surface energy and work function", "of": {"face": "(0 0 1)", "terminations": ["La, with C at 0.55 Å beneath it as cut", "Co, with C at 0.57 Å beneath it as cut"]}, "method": {"name": "r²SCAN on a slab", "program": "dft", "known_error": "In our r²SCAN tests, work functions were 0.2 eV too low on average and up to 0.7 (37 faces of 16 crystals), and five elements' mean surface energies within 21% of measurement; compounds' are untested."}, "notes": ["The slab has no spin, so any moment that Co would take up at the face is left out.", "The surface stress is rough: in our test on one face of a metal, it went from 0.8 to 1.9 N/m with the mesh and the thickness.", "The cut breaks 26.8 La–Co (3.06 to 3.08 Å), 13.4 La–C (2.74 to 2.77 Å), 6.7 Co–C (1.95 Å) and 6.7 La–La (3.79 Å) bonds per nm², for the two new faces together.", "The slab's two sides differ, so its energy and stress are their means, and any pair of numbers is in the order of the terminations.", "The slab is bare and stoichiometric. A learned potential (PET-OMat) chose its cut and starting positions, from which r²SCAN relaxed it, with its middle held. A reconstruction may have been missed, and no other thickness was tried."], "caution": "The crystal's structure or ground state is in some doubt; see the notes after the results.", "values": {"mean_surface_energy_J_per_m2": 2.05, "work_function_eV": [2.41, 4.34], "mean_tensile_surface_stress_averaged_over_directions_N_per_m": 1.0, "outer_atoms_move_out_from_slab_middle_A": [{"La": -0.11}, {"Co": -0.26}]}, "structure": {"cell": {"a": 5.464, "b": 5.465, "c": 7.403, "beta": 102.31}, "sites": [["La", "4a", 0, 0.075, 0], ["Co", "4a", 0.0582, 0.4271, 0.6934], ["C", "4a", 0.332, 0.1773, 0.7717], ["C", "4a", 0.4836, 0.0765, 0.9238]], "relaxed_in": "r²SCAN", "starting_structure": "a calculated one from the Materials Project", "slab": {"atoms": 16, "thickness_A": 14.5, "surface_cell": {"a": 3.86, "b": 3.86, "gamma": 90.0}}}, "ground_state": {"method": "r²SCAN", "program": "dft", "energy_above_hull_meV_per_atom": 0, "magnetic_order": "none"}, "notes_on_the_results": {"notes": ["Another cut of this face gives 2.1 J/m², as the mean of its two sides.", "The remaining notes are on the crystal's structure and ground state.", "The ground state's bands, in r²SCAN, touch or overlap only slightly, and that functional can close a real gap."]}, "run_times": {"this_property": ["The learned potential PET-OMat, first guess at the structure, which DFT may not use (8 atoms): 7 s on 4 vCPUs (AMD EPYC).", "The learned potential PET-OMat, screening and relaxations of candidate slabs, 4 runs (at most 112 atoms): from 47 s (1 face) to 3.6 min (13 faces) on 16 vCPUs, summing to 6.4 min.", "r²SCAN relaxation in a fixed cell, 5 runs (cell with vacuum): from 80 s (16 atoms, 100 k-points, 9 steps) to 3.7 min (48 atoms, 25 k-points, 6 steps) on 16 vCPUs (AMD EPYC), summing to 11 min.", "r²SCAN single point, 10 runs: from 26 s (8 atoms, 1,764 k-points) to 2.9 min (48 atoms, 56 k-points, cell with vacuum) on 16 vCPUs (AMD EPYC), summing to 13 min.", "r²SCAN single point with band energies (32 atoms, 80 k-points, bands at 29 k-points, cell with vacuum): 2.2 min on 16 vCPUs (AMD EPYC).", "Together these used 8.8 vCPU-hours.", "These runs were for 5 cuts of its faces together."]}}